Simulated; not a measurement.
{"formula": "W3(PO4)2(P2O7)3", "space_group": "P-3c1", "property": "electric field gradients and quadrupole couplings", "method": {"name": "r²SCAN+rVV10", "program": "dft", "known_error": "In our tests on 74 crystals, 83 quadrupole couplings of various elements lay typically 10% from the measured ones, and within 25% four times in five, though small ones can be far off."}, "notes": ["The gradients are for atoms at rest. Vzz is the tensor's principal value of largest size. A coupling is the size of eQVzz/h, for the isotope's tabulated quadrupole moment Q (Stone, IAEA, INDC(NDS)-0833, 2021). A site's number counts its element's sites in the structure's order.", "Spin–orbit coupling is left out, which can move the gradients at and beside W. In our tests it moved some heavy elements' by next to nothing, and Bi's in Bi₂Se₃ by over half.", "We haven't compared a gradient at W with measurement, so the known error doesn't cover it.", "The remaining notes are on the crystal's structure and ground state.", "The gap in r²SCAN+rVV10 is typically 20 to 30% too narrow, by our tests.", "With spin–orbit coupling a gap in r²SCAN+rVV10 is usually too narrow, so it needn't be nearer the real one than the gap without."], "caution": "The crystal's structure or ground state is in some doubt; see the notes after the results.", "structure": {"cell": {"a": 9.771, "c": 12.986}, "sites": [["W", "6f", 0.4273, 0, 0.25], ["P", "4d", "1/3", "2/3", 0.1145], ["P", "12g", 0.0771, 0.3108, 0.8526], ["O", "4d", "1/3", "2/3", 0.0027], ["O", "6f", 0.7895, 0, 0.25], ["O", "12g", 0.0092, 0.2464, 0.5544], ["O", "12g", 0.0926, 0.4757, 0.8285], ["O", "12g", 0.0926, 0.3435, 0.3388], ["O", "12g", 0.1856, 0.5218, 0.1664]], "relaxed_in": "r²SCAN+rVV10", "starting_structure": "a calculated one from the Materials Project"}, "values": {"sites": {"W": {"Vzz_1e21_V_per_m2": 12.3, "asymmetry": 0.26}, "P1": {"Vzz_1e21_V_per_m2": -7.54, "asymmetry": 0.0}, "P2": {"Vzz_1e21_V_per_m2": -8.25, "asymmetry": 0.29}, "O1": {"Vzz_1e21_V_per_m2": 6.88, "asymmetry": 0.0, "Vzz_axis": "along c (towards a neighbouring P)", "isotope": "17O", "quadrupole_coupling_size_MHz": 4.26, "highest_NQR_line_MHz": 1.28}, "O2": {"Vzz_1e21_V_per_m2": 13.4, "asymmetry": 0.48, "Vzz_axis": "at 22° to its shortest bond (to P)", "isotope": "17O", "quadrupole_coupling_size_MHz": 8.27, "highest_NQR_line_MHz": 2.38}, "O3": {"Vzz_1e21_V_per_m2": 6.54, "asymmetry": 0.12, "Vzz_axis": "towards a neighbouring P", "isotope": "17O", "quadrupole_coupling_size_MHz": 4.05, "highest_NQR_line_MHz": 1.21}, "O4": {"Vzz_1e21_V_per_m2": 9.05, "asymmetry": 0.13, "Vzz_axis": "towards a neighbouring P", "isotope": "17O", "quadrupole_coupling_size_MHz": 5.6, "highest_NQR_line_MHz": 1.67}, "O5": {"Vzz_1e21_V_per_m2": 9.64, "asymmetry": 0.13, "Vzz_axis": "towards a neighbouring P", "isotope": "17O", "quadrupole_coupling_size_MHz": 5.97, "highest_NQR_line_MHz": 1.78}, "O6": {"Vzz_1e21_V_per_m2": 10.1, "asymmetry": 0.15, "Vzz_axis": "towards a neighbouring P", "isotope": "17O", "quadrupole_coupling_size_MHz": 6.25, "highest_NQR_line_MHz": 1.87}}}, "ground_state": {"method": "r²SCAN+rVV10", "program": "dft", "energy_above_hull_meV_per_atom": 108, "magnetic_order": "none"}, "notes_on_the_results": {"notes": ["By Löwdin's projections, O2's p orbital along the axis of Vzz holds 1.48 electrons, and the two across it 1.81 each on average; O5's p orbital along the axis of Vzz holds 1.52 electrons, and the two across it 1.72 each on average; O6's p orbital along the axis of Vzz holds 1.52 electrons, and the two across it 1.74 each on average. These counts move charge from anions to cations, so they compare only between sites with like neighbours, and to about 0.03 electron. In our tests such counts followed large changes of a gradient, but not always those of about 10%.", "The remaining notes are on the crystal's structure and ground state.", "The ground state's band edges weren't searched for again with spin–orbit coupling, so its gap with that may be too wide."]}, "run_times": {"this_property": ["r²SCAN+rVV10 single point with electric field gradients (80 atoms, 36 k-points): 58 s on 16 vCPUs (Intel Xeon).", "r²SCAN+rVV10 single point (80 atoms, 36 k-points): 72 s on 16 vCPUs (Intel Xeon).", "Together these used 35 vCPU-minutes."]}}